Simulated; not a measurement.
{"formula": "Cs2MgGeS4", "space_group": "Fddd", "property": "band gap", "method": {"name": "HSE06, without phonons or spin–orbit coupling, but for the values that name the coupling", "program": "dft", "known_error": "In our tests on 150 semiconductors to which it gave 1 to 4 eV, HSE06 missed the measured gap by 0.3 eV on average, and was up to about 1 eV too narrow in ionic ones."}, "values": {"band_gap_eV": 3.91, "gap_type": "direct", "valence_top_at": "Γ", "conduction_bottom_at": "Γ", "least_direct_gap_eV": 3.91, "band_gap_with_spin_orbit_eV": 3.91}, "structure": {"origin_choice": 2, "cell": {"a": 5.957, "b": 13.587, "c": 24.667}, "sites": [["Cs", "16g", 0.125, 0.125, 0.3018], ["Mg", "8a", 0.125, 0.125, 0.125], ["Ge", "8b", 0.125, 0.125, 0.625], ["S", "32h", 0.0999, 0.2816, 0.8246]], "relaxed_in": "r²SCAN+rVV10", "starting_structure": "a calculated one from the Alexandria database"}, "ground_state": {"method": "r²SCAN+rVV10", "program": "dft", "energy_above_hull_meV_per_atom": 34, "band_gap_eV": 3.21, "magnetic_order": "none"}, "notes_on_the_results": {"notes": ["Spin–orbit coupling doesn't change the gap in r²SCAN on this structure, and so is taken not to change HSE06's."]}, "run_times": {"this_property": ["HSE06 single point with band energies (16 atoms, 15 k-points, bands at 6 k-points): 46 s on 16 vCPUs (Intel Xeon).", "r²SCAN single point, 2 runs (16 atoms): 20 s (20 k-points) and 39 s (80 k-points) on 4 vCPUs (Intel Xeon).", "r²SCAN single point with band energies (16 atoms, 20 k-points, bands at 45 k-points): 7 s on 16 vCPUs (AMD EPYC).", "r²SCAN single point with band energies (16 atoms, 20 k-points, bands at 4 k-points): 12 s on 4 vCPUs (Intel Xeon).", "r²SCAN+SOC single point with band energies (16 atoms, 20 k-points, with a search for the band edges over many further k-points): 50 s on 16 vCPUs (Intel Xeon).", "Together these used 32 vCPU-minutes.", "Of these, the runs added for a study of the band edges with spin–orbit coupling (methods run: r²SCAN, r²SCAN+SOC) used 20 vCPU-minutes.", "A calculation may also rest on runs that weren't added for it."]}}